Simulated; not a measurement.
{"formula": "Ac2OTe2", "space_group": "Ibam", "property": "Bader charges", "method": {"name": "r²SCAN+rVV10, with Bader's analysis of the density", "program": "our DFT code", "known_error": "In our tests on over 100 crystals, our DFT code's and VASP's mean charges of an element differed by 0.01 e in the median, and by about 0.3 e at most, in perchlorates, where our DFT code's match a calculation with all the electrons."}, "notes": ["A Bader charge is not an oxidation state: in a salt it's usually smaller, and in an alloy it also counts how the atoms share the space.", "Our own script averages the atoms' charges, and gives any maximum of the density on a bond between two like atoms of a non-metal or metalloid to those atoms.", "The values leave out spin–orbit coupling.", "The remaining notes are on the crystal's structure and ground state.", "Without spin–orbit coupling, a narrow gap in r²SCAN+rVV10 of a compound of Sb, Te, Hg or Tl can be too wide as well as too narrow.", "With spin–orbit coupling a gap in r²SCAN+rVV10 is usually too narrow, so it needn't be nearer the real one than the gap without."], "structure": {"cell": {"a": 6.995, "b": 13.446, "c": 6.533}, "sites": [["Ac", "8j", 0.1889, 0.1006, 0], ["O", "4a", 0, 0, 0.25], ["Te", "8j", 0.1757, 0.3525, 0]], "relaxed_in": "r²SCAN+rVV10", "starting_structure": "a calculated one from the Alexandria database"}, "values": {"mean_charges_e": {"Ac": 2.04, "O": -1.46, "Te": -1.31}, "mean_basin_volumes_Å3": {"Ac": 25.2, "O": 13.6, "Te": 44.7}}, "ground_state": {"method": "r²SCAN+rVV10", "program": "our DFT code", "energy_above_hull_meV_per_atom": 21, "magnetic_order": "none"}, "run_times": {"this_property": ["Our DFT code, r²SCAN+rVV10 single point with Bader charges (10 atoms, 128 k-points): 23 s on 4 vCPUs (AMD EPYC)."]}}